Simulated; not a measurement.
{"formula": "Gd2O3", "space_group": "P-3m1", "property": "surface energy and band edges", "of": {"face": "(0 1 -1 1)", "termination": "O, with Gd at 0.64 Å beneath it as cut"}, "method": {"name": "r²SCAN on a slab, with HSE06 for the band edges that are marked so", "program": "dft", "known_error": "Magnets with a gap are untested, and on ten faces of other crystals ionisation energies were on average 0.8 eV too low in r²SCAN and 0.4 eV off in HSE06, and up to 1.7 and 1.1 too low."}, "notes": ["The slab was started in the crystal's magnetic order, and no other was tried at the face.", "The band edges are the crystal's own, and leave out the face's states in the gap.", "The moments are sizes, for each element's outermost atoms, however deep those lie. Each is within a sphere whose radius is about 0.4 of its atom's shortest bond, so a change in that bond at the face changes the value by that alone.", "The cut breaks 16.0 Gd–O (2.24 to 2.60 Å) bonds per nm², for the two new faces together.", "The slab's atoms weren't shaken in DFT, so any distortion that orders the orbitals at the face may have been missed. In our tests with a U on six faces whose ions have a choice of orbitals, shaking lowered two surface energies, by 12 and 23%.", "The slab is bare and stoichiometric. A learned potential (PET-OMat, with Tb for Gd) chose its cut and starting positions, from which r²SCAN relaxed it, with its middle held. A reconstruction may have been missed.", "The remaining notes are on the crystal's structure and ground state.", "A real form can lie above another if it is made at high pressure or temperature. DFT can also misrank two forms, as r²SCAN puts rutile above anatase, and hcp Co above bcc.", "The gap in r²SCAN is typically 20 to 30% too narrow, by our tests.", "r²SCAN can choose the wrong magnetic order, or give one to a crystal that really has none."], "caution": "Some of these results are doubtful; see the notes after them.", "structure": {"cell": {"a": 3.726, "c": 5.903}, "sites": [["Gd", "2d", "1/3", "2/3", 0.2481], ["O", "1a", 0, 0, 0], ["O", "2d", "1/3", "2/3", 0.6458]], "relaxed_in": "r²SCAN", "starting_structure": "a calculated one from the Materials Project", "slab": {"atoms": 30, "thickness_A": 17.0, "surface_cell": {"a": 3.73, "b": 6.98, "gamma": 105.5}}}, "values": {"surface_energy_J_per_m2": 0.97, "ionisation_energy_eV": 5.57, "electron_affinity_eV": 1.22, "ionisation_energy_hse06_eV": 6.24, "electron_affinity_hse06_eV": 0.66, "gap_at_face_eV": 4.13, "empty_surface_states_below_conduction_bottom_eV": 0.21, "tensile_surface_stress_averaged_over_directions_N_per_m": 2.0, "outer_atoms_move_out_from_slab_middle_A": {"O": -0.02}, "moment_within_spheres_of_topmost_atoms_μB": {"Gd": 6.83}, "their_moment_within_spheres_in_the_crystal_μB": {"Gd": 6.84}}, "measured": ["Measured on Gd2O3 (Ia-3): electron affinity 2.5 eV."], "ground_state": {"method": "r²SCAN", "program": "dft", "energy_above_hull_meV_per_atom": 30, "magnetic_order": "antiferromagnetic"}, "notes_on_the_results": {"notes": ["The lowest of the face's empty states lies only 1.43 eV under the vacuum level, and so may reach well outside the face.", "The remaining notes are on the crystal's structure and ground state.", "The crystal lies 30 meV per atom above another structure of this formula, a measured one (COD 4004084) in space group Ia-3."]}, "run_times": {"this_property": ["The learned potential PET-OMat, first guess at the structure, which DFT may not use (10 atoms): 9 s on 4 vCPUs (AMD EPYC).", "The learned potential PET-OMat, screening and relaxations of candidate slabs, 3 runs (at most 96 atoms): from 31 s (1 face) to 3.9 min (12 faces) on 16 vCPUs, summing to 6.4 min.", "r²SCAN relaxation in a fixed cell, 6 runs (spin-polarised, cell with vacuum): from 31 s (20 atoms, 15 k-points, 3 steps) to 26 min (60 atoms, 10 k-points, 5 steps) on 16 vCPUs (AMD EPYC), summing to 39 min.", "r²SCAN single point, 7 runs (spin-polarised): from 13 s (20 atoms, 60 k-points) to 7.4 min (60 atoms, 12 k-points, cell with vacuum) on 16 vCPUs (AMD EPYC), summing to 14 min.", "r²SCAN single point, 5 runs (spin-polarised): from 46 s (10 atoms, 90 k-points) to 66 s (20 atoms, 18 k-points, cell with vacuum) on 4 vCPUs, summing to 4.5 min.", "r²SCAN single point with band energies, 3 runs (spin-polarised, cell with vacuum): from 85 s (30 atoms, 24 k-points, bands at 26 k-points) to 18 min (60 atoms, 12 k-points, bands at 26 k-points) on 16 vCPUs (AMD EPYC), summing to 21 min.", "r²SCAN single point with band energies, 2 runs (10 atoms, bands at 1 k-point, spin-polarised): 23 s (48 k-points) and 24 s (45 k-points) on 4 vCPUs (Intel Xeon).", "HSE06 single point with band energies (10 atoms, 45 k-points, bands at 7 k-points, spin-polarised): 2.2 min on 16 vCPUs (AMD EPYC).", "HSE06 single point, 3 runs (spin-polarised, cell with vacuum): from 6.2 min (20 atoms, 8 k-points) to 27 min (40 atoms, 4 k-points) on 16 vCPUs (AMD EPYC), summing to 43 min.", "Together these used 34 vCPU-hours.", "These runs were for 3 cuts of its faces together."]}}